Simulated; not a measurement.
{"formula": "TmRhSn", "space_group": "P-62m", "property": "surface energy and work function", "of": {"face": "(1 1 -2 1)", "terminations": ["Rh, with Sn at 0.09 Å beneath it as cut", "2 Rh, with 2 Tm at 0.26 Å beneath it as cut"]}, "method": {"name": "r²SCAN on a slab", "program": "our DFT code", "known_error": "In our r²SCAN tests, work functions were 0.2 eV too low on average and up to 0.7 (37 faces of 16 crystals), and five elements' mean surface energies within 21% of measurement; compounds' are untested."}, "notes": ["The surface stress is rough: in our test on one face of a metal, it went from 0.8 to 1.9 N/m with the mesh and the thickness.", "The cut breaks 13.0 Tm–Sn (3.11 to 3.25 Å), 10.1 Tm–Rh (2.95 to 3.04 Å), 7.2 Rh–Sn (2.73 to 2.80 Å) and 4.3 Tm–Tm (3.69 Å) bonds per nm², for the two new faces together.", "The slab's two sides differ, so its energy and stress are their means, and any pair of numbers is in the order of the terminations.", "The slab is bare and stoichiometric. A learned potential (PET-OMat) chose its cut and starting positions, from which r²SCAN relaxed it, with its middle held. A reconstruction may have been missed, and no other thickness was tried.", "The values leave out spin–orbit coupling.", "The remaining notes are on the crystal's structure and ground state.", "Tm is calculated as trivalent, with its 4f electrons held in the core, so their moment and levels are left out. Its PAW file is pslibrary's, regenerated with an added f projector that was set by agreement with VASP.", "The ground state's values with spin–orbit coupling are our DFT code's without it, plus the changes that VASP finds in r²SCAN, since our DFT code can't add it with our PAW files that hold 4f electrons in the core."], "caution": "The crystal's structure or ground state is in some doubt; see the notes after the results.", "structure": {"cell": {"a": 7.55, "c": 3.685}, "sites": [["Tm", "3f", 0.4024, 0, 0], ["Rh", "1a", 0, 0, 0], ["Rh", "2d", "1/3", "2/3", 0.5], ["Sn", "3g", 0.7337, 0, 0.5]], "relaxed_in": "r²SCAN", "starting_structure": "a measured one from the Crystallography Open Database", "slab": {"atoms": 36, "thickness_A": 10.5, "surface_cell": {"a": 8.4, "b": 8.4, "gamma": 102.2}}}, "values": {"mean_surface_energy_J_per_m2": 1.24, "work_function_eV": [4.28, 3.9], "mean_tensile_surface_stress_averaged_over_directions_N_per_m": 1.7, "outer_atoms_move_out_from_slab_middle_A": [{"Rh": -0.16}, {"Rh": -0.28}]}, "ground_state": {"method": "r²SCAN", "program": "our DFT code", "energy_above_hull_meV_per_atom": 0, "magnetic_order_without_4f_moments": "none"}, "notes_on_the_results": {"notes": ["The remaining notes are on the crystal's structure and ground state.", "Learned potentials relaxed some other structures of this formula and put them higher, and DFT didn't calculate them, so one may still be lower."]}, "run_times": {"this_property": ["The learned potential PET-OMat, first guess at the structure, which DFT may not use (9 atoms): 10 s on 4 vCPUs (Intel Xeon).", "The learned potential PET-OMat, screening and relaxations of candidate slabs, 3 runs (at most 112 atoms): from 44 s (1 face) to 3.0 min (10 faces) on 16 vCPUs, summing to 4.7 min.", "Our DFT code, r²SCAN relaxation in a fixed cell, 4 runs (cell with vacuum): from 35 s to 1.7 min (both of those: 27 atoms, 30 k-points, 6 steps) on 16 vCPUs, summing to 4.6 min.", "Our DFT code, r²SCAN relaxation in a fixed cell (18 atoms, 50 k-points, cell with vacuum, 5 steps): 2.6 min on 4 vCPUs (Intel Xeon).", "Our DFT code, r²SCAN single point, 5 runs: from 44 s (36 atoms, 60 k-points, cell with vacuum) to 2.4 min (36 atoms, 49 k-points, cell with vacuum) on 16 vCPUs, summing to 7.1 min.", "Our DFT code, r²SCAN single point, 4 runs: from 2.0 min (18 atoms, 120 k-points, cell with vacuum) to 4.5 min (9 atoms, 1,350 k-points) on 4 vCPUs (Intel Xeon), summing to 11 min.", "Together these used 5.3 vCPU-hours.", "These runs were for 5 cuts of its faces together."]}}